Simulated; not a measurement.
{"material": "amorphous B₀.₆Ta₀.₄O₁.₉ on GaN", "family": "amorphous insulators on GaN and silicon carbide", "design": {"channel": "GaN", "host": "B", "guest": "Ta", "share": 0.4, "nitrogen": 0}, "what": "one periodic stack of amorphous B₀.₆Ta₀.₄O₁.₉ and GaN(0001), with two interfaces", "formula": "Ga120Ta16B24H18N120O85", "method": "Quenched from the melt with the learned potential PET-MAD, and partly relaxed in r²SCAN with the channel's inner planes held. The barriers use this stack's line-up, HSE06 edges for the channel, and dielectric-dependent PBE0 edges for the vibrating glass. The channel is two mirrored halves, whose backs are capped with hydrogen and face each other across a gap.", "check_against_measurements": {"summary": "Barriers for holes were compared with 18 photoemission values from three groups, mostly of simple oxides on GaN. A change of insulator within one group's values was 0.63 eV off, against 1.03 eV for predicting no change, but among the metal oxides alone it was hardly better than predicting no change. Barriers for electrons failed the same check (1.6 eV off, no better than no change), and oxynitrides, the interface's own dipole and the other properties are unchecked.", "properties": {"barrier for holes": {"bar": "missed, with an error in a change of 0.63 eV, where 0.5 was allowed and predicting no change gives 1.03", "least_change_taken_as_resolved": "0.65 eV"}}, "failed": {"barrier for electrons": "an error in a change of 1.63 eV, against a bar of 0.50 and 1.60 for predicting no change"}}, "known_limit": "Against 12 measured cases on GaN and SiC, ten of this method's conduction edges were within about 0.8 eV, as often high as low. MgO's was about 3 eV too low, and that of an oxide of Al and Ti 1.5 eV too high. So a change in the barrier for electrons between insulators was no better than predicting none.", "caveats": ["By our own rule, a cell is partly crystallised if its cations' strongest Bragg peak is over half a perfect crystal's. Glassy ones have 0.15 to 0.4 of it, and some lie between.", "The hybrid's gaps of these glasses can miss those of real films by about 2 eV either way. Silica's is 9.9 eV against a measured 8.9 (Afanas'ev and Stesmans, 2000), and MgO's barriers on GaN are 2.3 eV for holes and 0.1 for electrons, against a measured 1.2 and 2.8 (Supardan and colleagues, 2019)."], "quench_ps": 13.8, "partly_crystallised": false, "strongest_bragg_peak_of_the_cations": 0.182, "barriers_ev": {"electrons": 2.13, "holes": 1.486}, "r2scan_gap_at_one_k_point_ev": 1.515, "largest_force_left_ev_angstrom": 0.067, "structure_from_learned_potential": {"lattice_angstrom": [[9.567, 5.524, 0.0], [-9.567, 5.524, 0.0], [0.0, 0.0, 47.239]], "sites_fractional": [["Ga", 0.003, 0.5048, 0.594], ["Ga", 0.1644, 0.8276, 0.5941], ["Ga", 0.9954, 0.9993, 0.5918], ["Ga", 0.1646, 0.332, 0.5932], ["Ga", 0.333, 0.6678, 0.5919], ["Ga", 0.3271, 0.1616, 0.5935], ["Ga", 0.4941, 0.4981, 0.5919], ["Ga", 0.6629, 0.8328, 0.5947], ["Ga", 0.4966, 0.9962, 0.5951], ["Ga", 0.6602, 0.3333, 0.5943], ["Ga", 0.8323, 0.6664, 0.5866], ["Ga", 0.8321, 0.1648, 0.593], ["N", 0.1664, 0.6659, 0.5788], ["N", 0.3303, 0.9962, 0.581], ["N", 0.1638, 0.1652, 0.5792], ["N", 0.3293, 0.4986, 0.5794], ["N", 0.5011, 0.8353, 0.5791], ["N", 0.4949, 0.3291, 0.5802], ["N", 0.6644, 0.6658, 0.5803], ["N", 0.8281, 0.9963, 0.5797], ["N", 0.6629, 0.1676, 0.5818], ["N", 0.8281, 0.496, 0.5807], ["N", 0.9989, 0.8327, 0.5794], ["N", 0.9984, 0.3356, 0.5807], ["Ga", 0.1669, 0.6668, 0.5384], ["Ga", 0.3334, 0.9992, 0.5394], ["Ga", 0.1669, 0.167, 0.5385], ["Ga", 0.332, 0.4998, 0.5385], ["Ga", 0.5004, 0.8342, 0.5387], ["Ga", 0.4992, 0.3321, 0.5388], ["Ga", 0.665, 0.6673, 0.5382], ["Ga", 0.8322, 0.9991, 0.5387], ["Ga", 0.6655, 0.1661, 0.5396], ["Ga", 0.8328, 0.4976, 0.5383], ["Ga", 0.002, 0.8349, 0.5379], ["Ga", 0.0002, 0.3339, 0.5392], ["N", 0.0, 0.5, 0.5254], ["N", 0.1667, 0.8333, 0.5254], ["N", 0.0, 0.0, 0.5254], ["N", 0.1667, 0.3333, 0.5254], ["N", 0.3333, 0.6667, 0.5254], ["N", 0.3333, 0.1667, 0.5254], ["N", 0.5, 0.5, 0.5254], ["N", 0.6667, 0.8333, 0.5254], ["N", 0.5, 0.0, 0.5254], ["N", 0.6667, 0.3333, 0.5254], ["N", 0.8333, 0.6667, 0.5254], ["N", 0.8333, 0.1667, 0.5254], ["Ga", 0.0, 0.5, 0.484], ["Ga", 0.1667, 0.8333, 0.484], ["Ga", 0.0, 0.0, 0.484], ["Ga", 0.1667, 0.3333, 0.484], ["Ga", 0.3333, 0.6667, 0.484], ["Ga", 0.3333, 0.1667, 0.484], ["Ga", 0.5, 0.5, 0.484], ["Ga", 0.6667, 0.8333, 0.484], ["Ga", 0.5, 0.0, 0.484], ["Ga", 0.6667, 0.3333, 0.484], ["Ga", 0.8333, 0.6667, 0.484], ["Ga", 0.8333, 0.1667, 0.484], ["N", 0.1667, 0.6667, 0.4704], ["N", 0.3333, 1.0, 0.4704], ["N", 0.1667, 0.1667, 0.4704], ["N", 0.3333, 0.5, 0.4704], ["N", 0.5, 0.8333, 0.4704], ["N", 0.5, 0.3333, 0.4704], ["N", 0.6667, 0.6667, 0.4704], ["N", 0.8333, 1.0, 0.4704], ["N", 0.6667, 0.1667, 0.4704], ["N", 0.8333, 0.5, 0.4704], ["N", 0.0, 0.8333, 0.4704], ["N", 1.0, 0.3333, 0.4704], ["Ga", 0.1667, 0.6667, 0.429], ["Ga", 0.3333, 1.0, 0.429], ["Ga", 0.1667, 0.1667, 0.429], ["Ga", 0.3333, 0.5, 0.429], ["Ga", 0.5, 0.8333, 0.429], ["Ga", 0.5, 0.3333, 0.429], ["Ga", 0.6667, 0.6667, 0.429], ["Ga", 0.8333, 1.0, 0.429], ["Ga", 0.6667, 0.1667, 0.429], ["Ga", 0.8333, 0.5, 0.429], ["Ga", 0.0, 0.8333, 0.429], ["Ga", 1.0, 0.3333, 0.429], ["N", 0.0, 0.5, 0.4155], ["N", 0.1667, 0.8333, 0.4155], ["N", 0.0, 0.0, 0.4155], ["N", 0.1667, 0.3333, 0.4155], ["N", 0.3333, 0.6667, 0.4155], ["N", 0.3333, 0.1667, 0.4155], ["N", 0.5, 0.5, 0.4155], ["N", 0.6667, 0.8333, 0.4155], ["N", 0.5, 0.0, 0.4155], ["N", 0.6667, 0.3333, 0.4155], ["N", 0.8333, 0.6667, 0.4155], ["N", 0.8333, 0.1667, 0.4155], ["Ga", 0.0, 0.5, 0.374], ["Ga", 0.1667, 0.8333, 0.374], ["Ga", 0.0, 0.0, 0.374], ["Ga", 0.1667, 0.3333, 0.374], ["Ga", 0.3333, 0.6667, 0.374], ["Ga", 0.3333, 0.1667, 0.374], ["Ga", 0.5, 0.5, 0.374], ["Ga", 0.6667, 0.8333, 0.374], ["Ga", 0.5, 0.0, 0.374], ["Ga", 0.6667, 0.3333, 0.374], ["Ga", 0.8333, 0.6667, 0.374], ["Ga", 0.8333, 0.1667, 0.374], ["N", 0.1667, 0.6667, 0.3605], ["N", 0.3333, 1.0, 0.3605], ["N", 0.1667, 0.1667, 0.3605], ["N", 0.3333, 0.5, 0.3605], ["N", 0.5, 0.8333, 0.3605], ["N", 0.5, 0.3333, 0.3605], ["N", 0.6667, 0.6667, 0.3605], ["N", 0.8333, 1.0, 0.3605], ["N", 0.6667, 0.1667, 0.3605], ["N", 0.8333, 0.5, 0.3605], ["N", 0.0, 0.8333, 0.3605], ["N", 1.0, 0.3333, 0.3605], ["H", 0.3333, 1.0, 0.3389], ["H", 0.1667, 0.1667, 0.3389], ["H", 0.3333, 0.5, 0.3389], ["H", 0.5, 0.8333, 0.3389], ["H", 0.6667, 0.6667, 0.3389], ["H", 0.6667, 0.1667, 0.3389], ["H", 0.8333, 0.5, 0.3389], ["H", 0.0, 0.8333, 0.3389], ["H", 1.0, 0.3333, 0.3389], ["Ga", 0.0027, 0.5002, 0.9995], ["Ga", 0.1591, 0.8284, 0.9978], ["Ga", 0.003, 0.0068, 0.0016], ["Ga", 0.1651, 0.331, 0.9994], ["Ga", 0.334, 0.6785, 0.0047], ["Ga", 0.3301, 0.1638, 0.0005], ["Ga", 0.4943, 0.4997, 0.0007], ["Ga", 0.6743, 0.84, 0.9997], ["Ga", 0.502, 0.9986, 0.9973], ["Ga", 0.6629, 0.335, 0.9978], ["Ga", 0.833, 0.6705, 0.0], ["Ga", 0.8354, 0.1712, 0.0021], ["N", 0.1598, 0.6674, 0.0154], ["N", 0.3319, 0.9948, 0.0113], ["N", 0.1711, 0.1702, 0.0152], ["N", 0.3289, 0.5042, 0.0131], ["N", 0.5091, 0.8397, 0.0144], ["N", 0.4979, 0.3339, 0.0137], ["N", 0.6638, 0.6668, 0.0127], ["N", 0.8354, 0.0045, 0.0151], ["N", 0.6642, 0.1703, 0.0128], ["N", 0.8329, 0.5007, 0.0114], ["N", 0.9989, 0.8367, 0.0139], ["N", 0.0019, 0.3364, 0.0142], ["Ga", 0.1644, 0.6669, 0.0557], ["Ga", 0.333, 0.9983, 0.0537], ["Ga", 0.1675, 0.1672, 0.0555], ["Ga", 0.3322, 0.4995, 0.0549], ["Ga", 0.5028, 0.8359, 0.0553], ["Ga", 0.5, 0.333, 0.0547], ["Ga", 0.6664, 0.667, 0.0545], ["Ga", 0.8337, 0.0004, 0.0555], ["Ga", 0.6656, 0.1672, 0.0542], ["Ga", 0.8332, 0.4996, 0.0539], ["Ga", 0.0007, 0.834, 0.0547], ["Ga", 0.0008, 0.3342, 0.055], ["N", 0.0, 0.5, 0.0685], ["N", 0.1667, 0.8333, 0.0685], ["N", 0.0, 0.0, 0.0685], ["N", 0.1667, 0.3333, 0.0685], ["N", 0.3333, 0.6667, 0.0685], ["N", 0.3333, 0.1667, 0.0685], ["N", 0.5, 0.5, 0.0685], ["N", 0.6667, 0.8333, 0.0685], ["N", 0.5, 0.0, 0.0685], ["N", 0.6667, 0.3333, 0.0685], ["N", 0.8333, 0.6667, 0.0685], ["N", 0.8333, 0.1667, 0.0685], ["Ga", 0.0, 0.5, 0.11], ["Ga", 0.1667, 0.8333, 0.11], ["Ga", 0.0, 0.0, 0.11], ["Ga", 0.1667, 0.3333, 0.11], ["Ga", 0.3333, 0.6667, 0.11], ["Ga", 0.3333, 0.1667, 0.11], ["Ga", 0.5, 0.5, 0.11], ["Ga", 0.6667, 0.8333, 0.11], ["Ga", 0.5, 0.0, 0.11], ["Ga", 0.6667, 0.3333, 0.11], ["Ga", 0.8333, 0.6667, 0.11], ["Ga", 0.8333, 0.1667, 0.11], ["N", 0.1667, 0.6667, 0.1235], ["N", 0.3333, 1.0, 0.1235], ["N", 0.1667, 0.1667, 0.1235], ["N", 0.3333, 0.5, 0.1235], ["N", 0.5, 0.8333, 0.1235], ["N", 0.5, 0.3333, 0.1235], ["N", 0.6667, 0.6667, 0.1235], ["N", 0.8333, 1.0, 0.1235], ["N", 0.6667, 0.1667, 0.1235], ["N", 0.8333, 0.5, 0.1235], ["N", 0.0, 0.8333, 0.1235], ["N", 1.0, 0.3333, 0.1235], ["Ga", 0.1667, 0.6667, 0.1649], ["Ga", 0.3333, 1.0, 0.1649], ["Ga", 0.1667, 0.1667, 0.1649], ["Ga", 0.3333, 0.5, 0.1649], ["Ga", 0.5, 0.8333, 0.1649], ["Ga", 0.5, 0.3333, 0.1649], ["Ga", 0.6667, 0.6667, 0.1649], ["Ga", 0.8333, 1.0, 0.1649], ["Ga", 0.6667, 0.1667, 0.1649], ["Ga", 0.8333, 0.5, 0.1649], ["Ga", 0.0, 0.8333, 0.1649], ["Ga", 1.0, 0.3333, 0.1649], ["N", 0.0, 0.5, 0.1785], ["N", 0.1667, 0.8333, 0.1785], ["N", 0.0, 0.0, 0.1785], ["N", 0.1667, 0.3333, 0.1785], ["N", 0.3333, 0.6667, 0.1785], ["N", 0.3333, 0.1667, 0.1785], ["N", 0.5, 0.5, 0.1785], ["N", 0.6667, 0.8333, 0.1785], ["N", 0.5, 0.0, 0.1785], ["N", 0.6667, 0.3333, 0.1785], ["N", 0.8333, 0.6667, 0.1785], ["N", 0.8333, 0.1667, 0.1785], ["Ga", 0.0, 0.5, 0.2199], ["Ga", 0.1667, 0.8333, 0.2199], ["Ga", 0.0, 0.0, 0.2199], ["Ga", 0.1667, 0.3333, 0.2199], ["Ga", 0.3333, 0.6667, 0.2199], ["Ga", 0.3333, 0.1667, 0.2199], ["Ga", 0.5, 0.5, 0.2199], ["Ga", 0.6667, 0.8333, 0.2199], ["Ga", 0.5, 0.0, 0.2199], ["Ga", 0.6667, 0.3333, 0.2199], ["Ga", 0.8333, 0.6667, 0.2199], ["Ga", 0.8333, 0.1667, 0.2199], ["N", 0.1667, 0.6667, 0.2335], ["N", 0.3333, 1.0, 0.2335], ["N", 0.1667, 0.1667, 0.2335], ["N", 0.3333, 0.5, 0.2335], ["N", 0.5, 0.8333, 0.2335], ["N", 0.5, 0.3333, 0.2335], ["N", 0.6667, 0.6667, 0.2335], ["N", 0.8333, 1.0, 0.2335], ["N", 0.6667, 0.1667, 0.2335], ["N", 0.8333, 0.5, 0.2335], ["N", 0.0, 0.8333, 0.2335], ["N", 1.0, 0.3333, 0.2335], ["H", 0.3333, 1.0, 0.2551], ["H", 0.1667, 0.1667, 0.2551], ["H", 0.3333, 0.5, 0.2551], ["H", 0.5, 0.8333, 0.2551], ["H", 0.6667, 0.6667, 0.2551], ["H", 0.6667, 0.1667, 0.2551], ["H", 0.8333, 0.5, 0.2551], ["H", 0.0, 0.8333, 0.2551], ["H", 1.0, 0.3333, 0.2551], ["Ta", 0.4937, 0.8258, 0.6523], ["O", 0.739, 0.1353, 0.7341], ["B", 0.4368, 0.5329, 0.9369], ["O", 0.8816, 0.5338, 0.8481], ["B", 0.052, 0.6694, 0.6442], ["O", 0.4425, 0.2193, 0.7925], ["O", 0.1621, 0.2941, 0.6313], ["B", 0.5005, 0.4633, 0.6968], ["O", 0.5531, 0.0105, 0.9591], ["O", 0.6799, 0.7478, 0.7805], ["O", 0.1094, 0.4027, 0.7241], ["O", 0.6121, 0.1119, 0.7765], ["Ta", 0.2152, 0.6464, 0.9437], ["Ta", 0.468, 0.3055, 0.9405], ["Ta", 0.7982, 0.07, 0.7033], ["Ta", 0.5164, 0.8628, 0.8464], ["B", 0.684, 0.6014, 0.8687], ["O", 0.1144, 0.5383, 0.8271], ["B", 0.8277, 0.5857, 0.8289], ["O", 0.709, 0.1453, 0.9085], ["O", 0.3075, 0.6376, 0.7422], ["O", 0.558, 0.7118, 0.8512], ["O", 0.6348, 0.0314, 0.8643], ["O", 0.3093, 0.1447, 0.6326], ["O", 0.2373, 0.7482, 0.9095], ["O", 0.8424, 0.1801, 0.9632], ["O", 0.0008, 0.9945, 0.6304], ["O", 0.1913, 0.2105, 0.8912], ["O", 0.1168, 0.5482, 0.8828], ["O", 0.5, 0.9795, 0.6341], ["O", 0.9599, 0.8302, 0.923], ["O", 0.7264, 0.9753, 0.7661], ["B", 0.1661, 0.0064, 0.7554], ["O", 0.7474, 0.6865, 0.8901], ["Ta", 0.9848, 0.4407, 0.8551], ["O", 0.4744, 0.378, 0.6733], ["O", 0.1374, 0.07, 0.7765], ["O", 0.3785, 0.7312, 0.6852], ["B", 0.5477, 0.356, 0.791], ["O", 0.0963, 0.6089, 0.7116], ["B", 0.5188, 0.4173, 0.6464], ["O", 0.6641, 0.3839, 0.7753], ["O", 0.815, 0.2737, 0.8668], ["B", 0.2349, 0.6854, 0.8847], ["O", 0.1209, 0.4193, 0.7823], ["O", 0.3223, 0.5636, 0.9376], ["O", 0.2892, 0.0051, 0.7545], ["O", 0.4528, 0.4593, 0.9625], ["O", 0.8958, 0.4624, 0.7634], ["O", 0.1501, 0.2421, 0.6776], ["Ta", 0.3791, 0.3272, 0.8774], ["Ta", 0.0808, 0.5054, 0.7543], ["O", 0.5692, 0.6522, 0.932], ["B", 0.0175, 0.1688, 0.8492], ["O", 0.0506, 0.5159, 0.9611], ["O", 0.416, 0.866, 0.763], ["O", 0.6241, 0.3867, 0.6357], ["B", 0.996, 0.621, 0.6981], ["B", 0.0594, 0.162, 0.9513], ["O", 0.8433, 0.7092, 0.9614], ["O", 0.0676, 0.9438, 0.7342], ["O", 0.5448, 0.4674, 0.8034], ["O", 0.1439, 0.291, 0.9619], ["B", 0.8249, 0.2173, 0.65], ["B", 0.9779, 0.7826, 0.9481], ["O", 0.844, 0.5775, 0.8006], ["O", 0.8692, 0.5888, 0.7115], ["O", 0.636, 0.8114, 0.633], ["B", 0.6885, 0.8751, 0.7861], ["O", 0.1286, 0.7968, 0.6315], ["B", 0.7225, 0.1517, 0.8801], ["O", 0.1114, 0.9859, 0.6853], ["B", 0.7033, 0.3574, 0.6553], ["B", 0.0553, 0.1622, 0.8978], ["O", 0.0599, 0.0935, 0.8335], ["B", 0.6888, 0.0752, 0.7606], ["Ta", 0.2275, 0.1341, 0.8135], ["O", 0.172, 0.6964, 0.7685], ["O", 0.3352, 0.1591, 0.961], ["Ta", 0.2324, 0.4507, 0.8188], ["O", 0.2612, 0.3145, 0.8021], ["O", 0.3383, 0.7486, 0.8654], ["O", 0.7281, 0.4001, 0.6819], ["O", 0.9223, 0.0002, 0.7062], ["O", 0.9982, 0.5421, 0.631], ["O", 0.0043, 0.1513, 0.9239], ["O", 0.4441, 0.9202, 0.8181], ["B", 0.1655, 0.3437, 0.6586], ["O", 0.8606, 0.2192, 0.678], ["O", 0.4753, 0.4843, 0.63], ["Ta", 0.4105, 0.013, 0.7853], ["O", 0.2595, 0.9801, 0.8103], ["O", 0.8579, 0.1522, 0.6306], ["O", 0.9616, 0.1293, 0.8755], ["O", 0.7504, 0.6458, 0.8392], ["O", 0.3523, 0.6919, 0.6297], ["O", 0.3089, 0.4347, 0.8538], ["Ta", 0.7578, 0.7806, 0.9261], ["Ta", 0.1496, 0.1016, 0.6535], ["O", 0.3505, 0.2089, 0.8467], ["O", 0.0959, 0.7888, 0.9595], ["O", 0.3267, 0.7672, 0.9708], ["O", 0.6472, 0.9423, 0.6845], ["O", 0.187, 0.4687, 0.6665], ["O", 0.6276, 0.5128, 0.7098], ["O", 0.7428, 0.9252, 0.9105], ["O", 0.4099, 0.4245, 0.9164], ["O", 0.5705, 0.4747, 0.8676], ["O", 0.406, 0.5002, 0.7048], ["B", 0.7408, 0.5016, 0.7014], ["O", 0.6526, 0.8784, 0.8137], ["Ta", 0.265, 0.5538, 0.7033], ["Ta", 0.7128, 0.0403, 0.9407], ["B", 0.8019, 0.4755, 0.7799], ["O", 0.4013, 0.6114, 0.8053], ["O", 0.0343, 0.2945, 0.8385], ["O", 0.6335, 0.3447, 0.9588], ["Ta", 0.5847, 0.6501, 0.8145], ["B", 0.3038, 0.7414, 0.7583], ["O", 0.0088, 0.6697, 0.6713], ["B", 0.0352, 0.9766, 0.7093], ["O", 0.7503, 0.2813, 0.6415], ["O", 0.0153, 0.0361, 0.9638], ["O", 0.7161, 0.8804, 0.9614], ["O", 0.4593, 0.24, 0.9033]]}, "structure_after_r2scan": {"lattice_angstrom": [[9.567, 5.524, 0.0], [-9.567, 5.524, 0.0], [0.0, 0.0, 47.239]], "sites_fractional": [["Ga", 0.0039, 0.5097, 0.5949], ["Ga", 0.168, 0.8318, 0.5938], ["Ga", 0.9976, 0.0001, 0.5926], ["Ga", 0.1666, 0.3326, 0.5937], ["Ga", 0.3352, 0.6696, 0.5927], ["Ga", 0.3312, 0.1638, 0.5932], ["Ga", 0.4967, 0.4989, 0.5928], ["Ga", 0.665, 0.8332, 0.5948], ["Ga", 0.4992, 0.9976, 0.5958], ["Ga", 0.6635, 0.3351, 0.5939], ["Ga", 0.8343, 0.6668, 0.5872], ["Ga", 0.8341, 0.1658, 0.5939], ["N", 0.1688, 0.6679, 0.5791], ["N", 0.3345, 0.9988, 0.5807], ["N", 0.1658, 0.166, 0.5794], ["N", 0.3318, 0.4999, 0.5801], ["N", 0.5031, 0.8366, 0.5794], ["N", 0.4979, 0.3314, 0.58], ["N", 0.666, 0.6663, 0.5804], ["N", 0.8307, 0.9977, 0.5799], ["N", 0.6656, 0.1686, 0.582], ["N", 0.8304, 0.4972, 0.5801], ["N", 0.0005, 0.8336, 0.5795], ["N", 0.0005, 0.3387, 0.5817], ["Ga", 0.1672, 0.6668, 0.5387], ["Ga", 0.3342, 0.9996, 0.5394], ["Ga", 0.167, 0.167, 0.5387], ["Ga", 0.3324, 0.5, 0.5389], ["Ga", 0.5005, 0.8344, 0.5389], ["Ga", 0.4995, 0.3326, 0.5389], ["Ga", 0.6652, 0.6672, 0.5384], ["Ga", 0.8325, 0.9993, 0.539], ["Ga", 0.6658, 0.166, 0.5398], ["Ga", 0.8331, 0.4979, 0.5383], ["Ga", 0.0019, 0.835, 0.5381], ["Ga", 0.0005, 0.3345, 0.5397], ["N", 0.0, 0.5, 0.5254], ["N", 0.1667, 0.8333, 0.5254], ["N", 0.0, 0.0, 0.5254], ["N", 0.1667, 0.3333, 0.5254], ["N", 0.3333, 0.6667, 0.5254], ["N", 0.3333, 0.1667, 0.5254], ["N", 0.5, 0.5, 0.5254], ["N", 0.6667, 0.8333, 0.5254], ["N", 0.5, 0.0, 0.5254], ["N", 0.6667, 0.3333, 0.5254], ["N", 0.8333, 0.6667, 0.5254], ["N", 0.8333, 0.1667, 0.5254], ["Ga", 0.0, 0.5, 0.484], ["Ga", 0.1667, 0.8333, 0.484], ["Ga", 0.0, 0.0, 0.484], ["Ga", 0.1667, 0.3333, 0.484], ["Ga", 0.3333, 0.6667, 0.484], ["Ga", 0.3333, 0.1667, 0.484], ["Ga", 0.5, 0.5, 0.484], ["Ga", 0.6667, 0.8333, 0.484], ["Ga", 0.5, 0.0, 0.484], ["Ga", 0.6667, 0.3333, 0.484], ["Ga", 0.8333, 0.6667, 0.484], ["Ga", 0.8333, 0.1667, 0.484], ["N", 0.1667, 0.6667, 0.4704], ["N", 0.3333, 1.0, 0.4704], ["N", 0.1667, 0.1667, 0.4704], ["N", 0.3333, 0.5, 0.4704], ["N", 0.5, 0.8333, 0.4704], ["N", 0.5, 0.3333, 0.4704], ["N", 0.6667, 0.6667, 0.4704], ["N", 0.8333, 1.0, 0.4704], ["N", 0.6667, 0.1667, 0.4704], ["N", 0.8333, 0.5, 0.4704], ["N", 0.0, 0.8333, 0.4704], ["N", 1.0, 0.3333, 0.4704], ["Ga", 0.1667, 0.6667, 0.429], ["Ga", 0.3333, 1.0, 0.429], ["Ga", 0.1667, 0.1667, 0.429], ["Ga", 0.3333, 0.5, 0.429], ["Ga", 0.5, 0.8333, 0.429], ["Ga", 0.5, 0.3333, 0.429], ["Ga", 0.6667, 0.6667, 0.429], ["Ga", 0.8333, 1.0, 0.429], ["Ga", 0.6667, 0.1667, 0.429], ["Ga", 0.8333, 0.5, 0.429], ["Ga", 0.0, 0.8333, 0.429], ["Ga", 1.0, 0.3333, 0.429], ["N", 0.0, 0.5, 0.4155], ["N", 0.1667, 0.8333, 0.4155], ["N", 0.0, 0.0, 0.4155], ["N", 0.1667, 0.3333, 0.4155], ["N", 0.3333, 0.6667, 0.4155], ["N", 0.3333, 0.1667, 0.4155], ["N", 0.5, 0.5, 0.4155], ["N", 0.6667, 0.8333, 0.4155], ["N", 0.5, 0.0, 0.4155], ["N", 0.6667, 0.3333, 0.4155], ["N", 0.8333, 0.6667, 0.4155], ["N", 0.8333, 0.1667, 0.4155], ["Ga", 0.0, 0.5, 0.374], ["Ga", 0.1667, 0.8333, 0.374], ["Ga", 0.0, 0.0, 0.374], ["Ga", 0.1667, 0.3333, 0.374], ["Ga", 0.3333, 0.6667, 0.374], ["Ga", 0.3333, 0.1667, 0.374], ["Ga", 0.5, 0.5, 0.374], ["Ga", 0.6667, 0.8333, 0.374], ["Ga", 0.5, 0.0, 0.374], ["Ga", 0.6667, 0.3333, 0.374], ["Ga", 0.8333, 0.6667, 0.374], ["Ga", 0.8333, 0.1667, 0.374], ["N", 0.1667, 0.6667, 0.3605], ["N", 0.3333, 1.0, 0.3605], ["N", 0.1667, 0.1667, 0.3605], ["N", 0.3333, 0.5, 0.3605], ["N", 0.5, 0.8333, 0.3605], ["N", 0.5, 0.3333, 0.3605], ["N", 0.6667, 0.6667, 0.3605], ["N", 0.8333, 1.0, 0.3605], ["N", 0.6667, 0.1667, 0.3605], ["N", 0.8333, 0.5, 0.3605], ["N", 0.0, 0.8333, 0.3605], ["N", 1.0, 0.3333, 0.3605], ["H", 0.3333, 1.0, 0.3389], ["H", 0.1667, 0.1667, 0.3389], ["H", 0.3333, 0.5, 0.3389], ["H", 0.5, 0.8333, 0.3389], ["H", 0.6667, 0.6667, 0.3389], ["H", 0.6667, 0.1667, 0.3389], ["H", 0.8333, 0.5, 0.3389], ["H", 0.0, 0.8333, 0.3389], ["H", 1.0, 0.3333, 0.3389], ["Ga", 0.0058, 0.4998, 0.9993], ["Ga", 0.1594, 0.8271, 0.9983], ["Ga", 0.0034, 0.0051, 0.0018], ["Ga", 0.1651, 0.328, 0.9994], ["Ga", 0.3352, 0.6755, 0.0045], ["Ga", 0.3313, 0.1619, 0.0011], ["Ga", 0.4951, 0.4964, 0.0006], ["Ga", 0.6742, 0.8371, 0.0], ["Ga", 0.5032, 0.9971, 0.998], ["Ga", 0.6653, 0.3336, 0.9987], ["Ga", 0.8343, 0.6693, 0.0001], ["Ga", 0.8357, 0.1687, 0.0018], ["N", 0.1624, 0.667, 0.0153], ["N", 0.3328, 0.9926, 0.0117], ["N", 0.172, 0.1684, 0.0154], ["N", 0.33, 0.5015, 0.0129], ["N", 0.5092, 0.8375, 0.0145], ["N", 0.4994, 0.332, 0.014], ["N", 0.6644, 0.6642, 0.0127], ["N", 0.8358, 0.0025, 0.0151], ["N", 0.6658, 0.1685, 0.013], ["N", 0.8356, 0.5003, 0.0115], ["N", 0.9994, 0.8353, 0.0142], ["N", 0.0023, 0.3344, 0.014], ["Ga", 0.1648, 0.6668, 0.0556], ["Ga", 0.3331, 0.998, 0.0539], ["Ga", 0.1675, 0.1671, 0.0556], ["Ga", 0.3322, 0.4992, 0.0547], ["Ga", 0.5026, 0.8354, 0.0553], ["Ga", 0.5, 0.3328, 0.0549], ["Ga", 0.6664, 0.6666, 0.0545], ["Ga", 0.8337, 0.0003, 0.0554], ["Ga", 0.6661, 0.1669, 0.0544], ["Ga", 0.8338, 0.4997, 0.0539], ["Ga", 0.0005, 0.8339, 0.0549], ["Ga", 0.0007, 0.3339, 0.0549], ["N", 0.0, 0.5, 0.0685], ["N", 0.1667, 0.8333, 0.0685], ["N", 0.0, 0.0, 0.0685], ["N", 0.1667, 0.3333, 0.0685], ["N", 0.3333, 0.6667, 0.0685], ["N", 0.3333, 0.1667, 0.0685], ["N", 0.5, 0.5, 0.0685], ["N", 0.6667, 0.8333, 0.0685], ["N", 0.5, 0.0, 0.0685], ["N", 0.6667, 0.3333, 0.0685], ["N", 0.8333, 0.6667, 0.0685], ["N", 0.8333, 0.1667, 0.0685], ["Ga", 0.0, 0.5, 0.11], ["Ga", 0.1667, 0.8333, 0.11], ["Ga", 0.0, 0.0, 0.11], ["Ga", 0.1667, 0.3333, 0.11], ["Ga", 0.3333, 0.6667, 0.11], ["Ga", 0.3333, 0.1667, 0.11], ["Ga", 0.5, 0.5, 0.11], ["Ga", 0.6667, 0.8333, 0.11], ["Ga", 0.5, 0.0, 0.11], ["Ga", 0.6667, 0.3333, 0.11], ["Ga", 0.8333, 0.6667, 0.11], ["Ga", 0.8333, 0.1667, 0.11], ["N", 0.1667, 0.6667, 0.1235], ["N", 0.3333, 1.0, 0.1235], ["N", 0.1667, 0.1667, 0.1235], ["N", 0.3333, 0.5, 0.1235], ["N", 0.5, 0.8333, 0.1235], ["N", 0.5, 0.3333, 0.1235], ["N", 0.6667, 0.6667, 0.1235], ["N", 0.8333, 1.0, 0.1235], ["N", 0.6667, 0.1667, 0.1235], ["N", 0.8333, 0.5, 0.1235], ["N", 0.0, 0.8333, 0.1235], ["N", 1.0, 0.3333, 0.1235], ["Ga", 0.1667, 0.6667, 0.1649], ["Ga", 0.3333, 1.0, 0.1649], ["Ga", 0.1667, 0.1667, 0.1649], ["Ga", 0.3333, 0.5, 0.1649], ["Ga", 0.5, 0.8333, 0.1649], ["Ga", 0.5, 0.3333, 0.1649], ["Ga", 0.6667, 0.6667, 0.1649], ["Ga", 0.8333, 1.0, 0.1649], ["Ga", 0.6667, 0.1667, 0.1649], ["Ga", 0.8333, 0.5, 0.1649], ["Ga", 0.0, 0.8333, 0.1649], ["Ga", 1.0, 0.3333, 0.1649], ["N", 0.0, 0.5, 0.1785], ["N", 0.1667, 0.8333, 0.1785], ["N", 0.0, 0.0, 0.1785], ["N", 0.1667, 0.3333, 0.1785], ["N", 0.3333, 0.6667, 0.1785], ["N", 0.3333, 0.1667, 0.1785], ["N", 0.5, 0.5, 0.1785], ["N", 0.6667, 0.8333, 0.1785], ["N", 0.5, 0.0, 0.1785], ["N", 0.6667, 0.3333, 0.1785], ["N", 0.8333, 0.6667, 0.1785], ["N", 0.8333, 0.1667, 0.1785], ["Ga", 0.0, 0.5, 0.2199], ["Ga", 0.1667, 0.8333, 0.2199], ["Ga", 0.0, 0.0, 0.2199], ["Ga", 0.1667, 0.3333, 0.2199], ["Ga", 0.3333, 0.6667, 0.2199], ["Ga", 0.3333, 0.1667, 0.2199], ["Ga", 0.5, 0.5, 0.2199], ["Ga", 0.6667, 0.8333, 0.2199], ["Ga", 0.5, 0.0, 0.2199], ["Ga", 0.6667, 0.3333, 0.2199], ["Ga", 0.8333, 0.6667, 0.2199], ["Ga", 0.8333, 0.1667, 0.2199], ["N", 0.1667, 0.6667, 0.2335], ["N", 0.3333, 1.0, 0.2335], ["N", 0.1667, 0.1667, 0.2335], ["N", 0.3333, 0.5, 0.2335], ["N", 0.5, 0.8333, 0.2335], ["N", 0.5, 0.3333, 0.2335], ["N", 0.6667, 0.6667, 0.2335], ["N", 0.8333, 1.0, 0.2335], ["N", 0.6667, 0.1667, 0.2335], ["N", 0.8333, 0.5, 0.2335], ["N", 0.0, 0.8333, 0.2335], ["N", 1.0, 0.3333, 0.2335], ["H", 0.3333, 1.0, 0.2551], ["H", 0.1667, 0.1667, 0.2551], ["H", 0.3333, 0.5, 0.2551], ["H", 0.5, 0.8333, 0.2551], ["H", 0.6667, 0.6667, 0.2551], ["H", 0.6667, 0.1667, 0.2551], ["H", 0.8333, 0.5, 0.2551], ["H", 0.0, 0.8333, 0.2551], ["H", 1.0, 0.3333, 0.2551], ["Ta", 0.5005, 0.8268, 0.6527], ["O", 0.7607, 0.1221, 0.7346], ["B", 0.4433, 0.5211, 0.936], ["O", 0.8942, 0.512, 0.8482], ["B", 0.0727, 0.692, 0.6448], ["O", 0.4585, 0.2029, 0.7921], ["O", 0.1678, 0.291, 0.6314], ["B", 0.5299, 0.4756, 0.6958], ["O", 0.5524, 0.005, 0.96], ["O", 0.6994, 0.7319, 0.7803], ["O", 0.1298, 0.3952, 0.7236], ["O", 0.6321, 0.0984, 0.777], ["Ta", 0.2208, 0.6323, 0.9423], ["Ta", 0.4731, 0.2949, 0.9409], ["Ta", 0.8159, 0.0652, 0.7023], ["Ta", 0.5339, 0.8475, 0.8462], ["B", 0.6967, 0.5864, 0.8689], ["O", 0.1332, 0.5236, 0.828], ["B", 0.8389, 0.5634, 0.8292], ["O", 0.7064, 0.1305, 0.9082], ["O", 0.327, 0.6246, 0.7426], ["O", 0.5731, 0.6937, 0.8509], ["O", 0.6534, 0.0154, 0.864], ["O", 0.3254, 0.1515, 0.6323], ["O", 0.2478, 0.7412, 0.9086], ["O", 0.8422, 0.1683, 0.9629], ["O", 0.0089, 0.9939, 0.6311], ["O", 0.2031, 0.196, 0.8903], ["O", 0.1333, 0.5354, 0.8835], ["O", 0.5087, 0.9827, 0.6347], ["O", 0.9671, 0.8279, 0.9232], ["O", 0.7454, 0.961, 0.7668], ["B", 0.185, 0.9931, 0.7545], ["O", 0.7581, 0.6754, 0.89], ["Ta", 0.0021, 0.4243, 0.8557], ["O", 0.5033, 0.3818, 0.6738], ["O", 0.1577, 0.0572, 0.7756], ["O", 0.3927, 0.7309, 0.6858], ["B", 0.563, 0.3404, 0.7902], ["O", 0.1175, 0.6056, 0.7135], ["B", 0.5366, 0.4197, 0.6464], ["O", 0.6783, 0.3693, 0.774], ["O", 0.8353, 0.2573, 0.8682], ["B", 0.2506, 0.6751, 0.8846], ["O", 0.1279, 0.4006, 0.7825], ["O", 0.3277, 0.5498, 0.9364], ["O", 0.3052, 0.9859, 0.754], ["O", 0.4583, 0.4512, 0.9624], ["O", 0.9124, 0.4552, 0.7621], ["O", 0.1677, 0.2418, 0.6776], ["Ta", 0.3926, 0.3094, 0.8775], ["Ta", 0.0974, 0.4933, 0.7546], ["O", 0.5751, 0.6412, 0.9312], ["B", 0.0318, 0.1493, 0.8487], ["O", 0.057, 0.5109, 0.9613], ["O", 0.4375, 0.8519, 0.7635], ["O", 0.6451, 0.3964, 0.6347], ["B", 0.0304, 0.6352, 0.6992], ["B", 0.0646, 0.1565, 0.9509], ["O", 0.8468, 0.7043, 0.9613], ["O", 0.086, 0.9347, 0.733], ["O", 0.5602, 0.449, 0.8036], ["O", 0.1449, 0.2853, 0.9621], ["B", 0.8377, 0.2186, 0.6506], ["B", 0.983, 0.7797, 0.9484], ["O", 0.8555, 0.5563, 0.801], ["O", 0.9032, 0.6126, 0.7108], ["O", 0.6393, 0.8084, 0.6331], ["B", 0.7075, 0.8584, 0.7862], ["O", 0.1495, 0.8189, 0.6317], ["B", 0.7346, 0.1356, 0.8803], ["O", 0.1308, 0.9874, 0.6847], ["B", 0.7333, 0.3769, 0.654], ["B", 0.0665, 0.1466, 0.897], ["O", 0.0761, 0.0763, 0.8326], ["B", 0.708, 0.0605, 0.7612], ["Ta", 0.2444, 0.1193, 0.813], ["O", 0.1952, 0.681, 0.7708], ["O", 0.337, 0.1538, 0.9618], ["Ta", 0.2482, 0.4343, 0.8187], ["O", 0.2783, 0.2999, 0.8016], ["O", 0.3574, 0.7356, 0.8659], ["O", 0.7678, 0.432, 0.6796], ["O", 0.9397, 0.9953, 0.706], ["O", 0.9947, 0.566, 0.6308], ["O", 0.0178, 0.1457, 0.9229], ["O", 0.4631, 0.9071, 0.8181], ["B", 0.178, 0.3422, 0.6587], ["O", 0.875, 0.2209, 0.6784], ["O", 0.4852, 0.4832, 0.6311], ["Ta", 0.4281, 0.9992, 0.7851], ["O", 0.2775, 0.965, 0.8099], ["O", 0.8599, 0.145, 0.6312], ["O", 0.9724, 0.1036, 0.8746], ["O", 0.7635, 0.6254, 0.8397], ["O", 0.3545, 0.6944, 0.6304], ["O", 0.3261, 0.4215, 0.8532], ["Ta", 0.7633, 0.7717, 0.9253], ["Ta", 0.1632, 0.1007, 0.653], ["O", 0.3654, 0.1937, 0.8462], ["O", 0.0997, 0.7878, 0.9604], ["O", 0.3313, 0.7523, 0.9693], ["O", 0.6617, 0.9403, 0.684], ["O", 0.199, 0.4668, 0.6666], ["O", 0.6613, 0.5383, 0.7077], ["O", 0.7453, 0.9159, 0.9108], ["O", 0.4167, 0.4113, 0.9159], ["O", 0.5847, 0.458, 0.8687], ["O", 0.4292, 0.5039, 0.7036], ["B", 0.7762, 0.529, 0.6996], ["O", 0.6719, 0.8599, 0.814], ["Ta", 0.2827, 0.5499, 0.7035], ["Ta", 0.7089, 0.0284, 0.9411], ["B", 0.8156, 0.4616, 0.779], ["O", 0.417, 0.595, 0.8047], ["O", 0.0526, 0.2782, 0.8391], ["O", 0.6377, 0.3368, 0.9598], ["Ta", 0.6, 0.6335, 0.8141], ["B", 0.3249, 0.7273, 0.7594], ["O", 0.0646, 0.6948, 0.6732], ["B", 0.0527, 0.9717, 0.7088], ["O", 0.7734, 0.2921, 0.6415], ["O", 0.0171, 0.0309, 0.964], ["O", 0.7125, 0.87, 0.9616], ["O", 0.4656, 0.223, 0.9041]]}, "definitions": "The barrier for holes is the channel's valence edge less the insulator's, and that for electrons is the insulator's conduction edge less the channel's. By our own rule, the glass's valence edge passes over one filled level for every 20 anions, which in oxides usually puts it 0.2 to 0.7 eV under the highest, and with nitrogen can put it further. Its conduction edge passes over up to as many empty levels that are spread over fewer than ten atoms.", "run_times": ["r²SCAN and HSE06 on the channel's crystal (4 atoms): 11 s on 16 vCPUs (Intel Xeon).", "melt, quench and vibrations of the glass with PET-MAD, 6 runs (116 atoms): 1,143 to 2,749 s each on 4 vCPUs (AMD EPYC, Intel Xeon).", "r²SCAN relaxation of the glass in the DFT code, 6 runs (116 atoms): 215 to 746 s each on 16 vCPUs (AMD EPYC, Intel Xeon).", "levels of the glass in the DFT code, once with HSE06 and twice with dielectric-dependent PBE0, 6 runs (116 atoms): 225 to 488 s each on 16 vCPUs (AMD EPYC, Intel Xeon).", "melt and quench of the insulator on the channel with PET-MAD, 10 runs (293 atoms): 819 to 2,374 s each on 16 vCPUs (AMD EPYC, Intel Xeon).", "r²SCAN relaxation of the stack in the DFT code, 10 runs (383 atoms): 414 to 1,333 s each on 16 vCPUs (AMD EPYC, Intel Xeon)."]}